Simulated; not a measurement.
{"material": "amorphous Al₃₅Sn₃₁In₂₀Ga₁₄ oxide", "nominal_atomic_percent": {"Al": 13.18, "Ga": 5.27, "In": 7.53, "O": 62.34, "Sn": 11.68}, "how_its_cells_were_made": "The learned potential PET-MAD-S 1.6 cooled 6 melts of about 100 atoms (starting temperature 3300 to 3600 K) at 73 to 80 K/ps, with its pressure corrected to DFT's, to 45% of their starting temperature, and then to 300 K in a few ps. VASP, in r²SCAN+rVV10 without spin, then relaxed each glass's atoms and volume at 0 K. Springs kept the hot anions from pairing. So fast a quench leaves more disorder than a real glass has, and the composition may really crystallise or unmix.", "cells": 6, "density": {"method": "The volume that VASP's r²SCAN+rVV10 gave after the learned potential's quench.", "known_error": "It was 4% from the measured density (root mean square) in 45 oxide glasses and dense films.", "g_per_cm3": 5.37}, "thermal_conductivity": {"method": "Calculated by the harmonic theory of Allen and Feldman, in r²SCAN+rVV10 without spin, by our plane-wave PAW DFT code. That relaxed each cell's atoms again at its volume, to 0.003 eV/Å, and found its force constants by perturbation theory, at 500 eV and Γ. They were interpolated to 4×4×4 wavevectors, with the long-ranged forces of the Born charges. A mode's diffusivity sums its couplings to the others by the heat flux, and we gave that sum's delta function a Gaussian's standard deviation of 1.2 to 1.3 meV, which is four spacings of the lower half of the modes. The modes have Bose–Einstein statistics, and the structure is frozen at every temperature. Anharmonicity, the long free paths of sound waves, any electrons' heat and a film's interfaces are left out.", "known_error": "It usually reads low, and it failed its check on films. For about 55 bulk oxide glasses at room temperature, it gave a median 0.8 of the measured value, and 0.65 to 1.1 for eight in ten. About a quarter of those were measured as diffusivities, which we multiplied by our own heat capacities. For 19 oxide and nitride films the median was 0.8 too, but that range was 0.5 to 1.6, and it predicted the changes between one laboratory's films no better than assuming none. In–Zn and In–Ga–Zn oxides read 0.45 to 0.75, and no oxide of Hf or Zr could be checked. Other temperatures are nearly unchecked, and the cold values can be much lower still, as Si₃N₄'s was at 100 K.", "numerical_tests": "In tests on three to fourteen oxide cells each, other k-points, a higher cutoff or HSE06 moved the value at 300 K by under 2%. Twice the atoms moved Al₂O₃'s by 2%, and SiO₂'s by −1 ± 8%. VASP's force constants, with our own sum, agreed within 3% in two cells.", "at_300_k_w_per_m_k": 0.803, "its_standard_error_over_the_cells": 0.008, "by_cell_at_300_k_w_per_m_k": {"1": 0.809, "2": 0.815, "3": 0.789, "4": 0.832, "5": 0.792, "6": 0.781}, "thermal_diffusivity_at_300_k_mm2_per_s": 0.33, "by_temperature_w_per_m_k": {"100 K": 0.394, "150 K": 0.547, "200 K": 0.661, "250 K": 0.743, "300 K": 0.803, "400 K": 0.879, "500 K": 0.922, "600 K": 0.948}}, "minimum_thermal_conductivity": {"method": "Cahill and Pohl's formula, for comparison, with the speeds of sound from Voigt's averages of VASP's r²SCAN+rVV10 elastic constants. For those a learned potential proposed how the ions follow a strain.", "known_error": "For about 75 oxides and nitrides, the value at 300 K was a median 1.0 times the measured one, and 0.7 to 1.6 for eight in ten. Such cells' Young's moduli average about a fifth under the measured ones, so the speeds are probably a tenth low.", "longitudinal_and_transverse_speeds_km_per_s": [5.7, 3.0], "at_300_k_w_per_m_k": 1.1, "at_high_temperature_w_per_m_k": 1.2}, "thermodynamics": {"method": "Our harmonic sums over the same r²SCAN+rVV10 modes of our DFT code, at constant volume.", "known_error": "They weren't checked against measurements. They leave out anharmonicity, expansion, the glass transition and the configurational entropy.", "heat_capacity_j_per_g_k": {"100 K": 0.172, "150 K": 0.267, "200 K": 0.346, "250 K": 0.407, "300 K": 0.453, "400 K": 0.514, "500 K": 0.549, "600 K": 0.571}, "vibrational_entropy_at_300_k_j_per_k_and_mole_of_atoms": 17.8, "zero_point_energy_mev_per_atom": 75.0}, "vibrations": {"method": "Our sums over the same harmonic r²SCAN+rVV10 modes and Allen–Feldman diffusivities of our DFT code, with the cells pooled. A participation ratio is 1 where all atoms share a mode's energy equally.", "known_error": "They weren't checked against measurements. In four cells of various glasses, VASP's wavenumbers agreed within about 5 cm⁻¹ (root mean square). So small a cell describes the lowest band poorly, and overstates a localised mode's participation ratio.", "columns": ["per cent of the modes", "their mean diffusivity in mm²/s", "per cent of the conductivity at 300 K", "their mean participation ratio at Γ", "per cent of the infrared intensity at Γ, by the Born charges of every cell"], "by_wavenumber_per_cm": {"0 to 100": [7.0, 0.628, 18.3, 0.21, 0.8], "100 to 200": [16.8, 0.413, 27.9, 0.31, 4.1], "200 to 300": [15.6, 0.32, 18.7, 0.4, 10.0], "300 to 400": [13.2, 0.258, 11.4, 0.37, 13.0], "400 to 500": [12.3, 0.252, 9.0, 0.33, 17.3], "500 to 600": [12.0, 0.249, 7.3, 0.3, 20.8], "600 to 700": [10.3, 0.218, 4.4, 0.24, 17.5], "700 to 800": [8.2, 0.177, 2.3, 0.16, 9.9], "800 to 900": [4.0, 0.136, 0.7, 0.09, 5.8], "900 to 1000": [0.5, 0.038, 0.0, 0.03, 0.7], "1000 to 1100": [0.1, 0.01, 0.0, 0.02, 0.2]}}, "dielectric_response": {"method": "Perturbation theory in r²SCAN+rVV10 by our DFT code, on a shifted 2×2×2 mesh, with the ions' part from the harmonic modes at Γ. One soft mode can dominate that part in a cell, so these are medians over every cell.", "known_error": "These weren't themselves checked against measurements. In 356 oxide cells both constants were a median 2% above those of a method in VASP, whose static constant erred by about 25% against measured oxides. That one was 1.6 to 1.8 times too high for five of nine films with much La or Zr, and only 0.4 to 0.6 of the four highest measured constants, those of Nb₂O₅, SrTa₂O₆, LaLuO₃ and a bismuth borate.", "electronic_dielectric_constant": 3.66, "static_dielectric_constant": 11.3, "mean_born_charges_e": {"Al": 2.86, "Ga": 3.0, "In": 3.23, "O": -1.99, "Sn": 3.95}}, "run_times": ["r²SCAN+rVV10 relaxation, perturbation theory with a field and Allen–Feldman sums in our DFT code, 6 runs (98 to 101 atoms): 461 to 619 s each on 16 vCPUs (AMD EPYC)."]}